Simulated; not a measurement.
{"formula": "Pb2TiF8", "space_group": "C2/m", "property": "effective masses", "method": {"name": "r²SCAN without spin–orbit coupling or phonons, as the bare bands' conductivity masses, averaged over each edge's carriers at 300 K", "program": "The DFT code and BoltzTraP2 26.3.1"}, "notes": ["A carrier's mass is the harmonic mean over directions.", "The distance to the next band is the least at one k-point, among the states within 0.1 eV of the edge.", "Spin–orbit coupling on its heavy atoms can change the masses markedly.", "Values are capped at 50 mₑ. A heavier mass is only rough, and the interpolation's noise can make it far too light.", "Coordinates of k are in the reciprocal axes of the conventional cell.", "The remaining notes are on the crystal's structure and ground state.", "The gap of a halide in r²SCAN is typically 25 to 35% too narrow, by our tests."], "caution": "Some of these results are doubtful; see the notes after them.", "values": {"electron_mass_mₑ": 12, "electron_masses_by_direction_mₑ": {"at 24° from [101]": 5.2, "along b": 15, "at 18° from [10−1]": "over 50"}, "electron_density_of_states_mass_mₑ": 17, "effective_density_of_conduction_states_at_300_K_per_cm3": 1.8e+21, "conduction_bottom_at": "zone-boundary point k = (1, 0, −0.5)", "distance_to_the_next_conduction_band_eV": 0.13, "hole_mass_mₑ": 1.5, "hole_masses_by_direction_mₑ": {"normal to the ab plane": 0.79, "along b": 2.6, "along a": 3.2}, "hole_density_of_states_mass_mₑ": 1.7, "effective_density_of_valence_states_at_300_K_per_cm3": 5.7e+19, "valence_top_at": "zone-boundary point k = (1, 0, −0.5)", "distance_to_the_next_valence_band_eV": 0.32}, "structure": {"cell": {"a": 10.327, "b": 7.559, "c": 4.768, "beta": 109.07}, "sites": [["Pb", "4i", 0.3416, 0, 0.6532], ["Ti", "2a", 0, 0, 0], ["F", "4i", 0.1171, 0, 0.7805], ["F", "4i", 0.417, 0, 0.1854], ["F", "8j", 0.1119, 0.176, 0.2459]], "relaxed_in": "r²SCAN", "starting_structure": "a calculated one from the Alexandria database"}, "ground_state": {"method": "r²SCAN", "program": "dft", "energy_above_hull_meV_per_atom": 0, "magnetic_order": "none"}, "notes_on_the_results": {"notes": ["Electrons, whose edge lies at the zone-boundary point k = (1, 0, −0.5): 5.21 mₑ at 24° from [101], 15.3 along b and 1000 at 18° from [10−1], with a harmonic mean of 11.6. Their density-of-states mass, with all bands and valleys, is 17.4 mₑ. At the edge's own wavevector, the next band lies 0.29 eV higher. Among the states within 0.1 eV of the edge, that vertical distance falls to about 0.13 eV."], "on_the_method": {"known_error": "We have no test on bands as narrow as its electrons', whose masses depend strongly on the functional, and whose real carriers often hop as small polarons, while in our tests the holes' masses of nine semiconductors were 13% off HSE06's."}}, "run_times": {"this_property": ["r²SCAN single point with band energies, 2 runs (11 atoms, 60 k-points): 7 s (bands at 1 k-point) and 21 s (bands at 89 k-points) on 4 vCPUs (Intel Xeon).", "r²SCAN single point with band energies, 4 runs (11 atoms, 60 k-points): from 8 s (bands at 258 k-points) to 20 s (bands at 320 k-points) on 16 vCPUs, summing to 55 s.", "BoltzTraP2, band interpolation and Boltzmann transport (11 atoms, 5 bands, 608 irreducible k-points): 9 s on 4 vCPUs (AMD EPYC).", "Together these used 17 vCPU-minutes."]}}